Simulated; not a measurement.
{"formula": "YGaO3", "space_group": "P6_3/mmc", "property": "electronic permittivity and Born charges", "method": {"name": "HSE06 perturbation theory, with the ions held, on the structure from r²SCAN", "program": "dft", "known_error": "In our tests of HSE06 on 19 crystals without moments, the electronic permittivity was typically 2% from the measured one, and at worst 35% too low."}, "notes": ["The indices and the reflectance, at normal incidence, hold well below the gap and above the vibrations, and the polarisability is by Clausius and Mossotti's relation. A single permittivity is a mean over directions, and the single index and the reflectance follow from the mean electronic permittivity. The principal indices are listed lowest first, and the birefringence is their spread.", "Tensors have x along a and y in the plane of a and b, and a Born tensor is that of the atom at its site's listed position, with a row for each direction of the field. An element's sites are numbered in the structure's order.", "The structure's stability wasn't tested in HSE06.", "The remaining notes are on the crystal's structure and ground state.", "Another structure of this formula, one from the Materials Project in space group P6_3cm, lies 18 meV per atom below the crystal.", "The gap in r²SCAN is typically 20 to 30% too narrow, by our tests."], "caution": "The crystal's structure or ground state is in some doubt; see the notes after the results.", "values": {"electronic_permittivity": 3.7, "refractive_index": 1.92, "principal_refractive_indices": [1.913, 1.928, 1.928], "birefringence": 0.015, "reflectance_below_the_gap": 0.1, "electronic_polarisability_Å3_per_formula_unit": 6.99, "electronic_permittivity_tensor": [[3.72, 0, 0], [0, 3.72, 0], [0, 0, 3.66]], "born_charges_e": [{"site": "Y", "mean": 3.81, "tensor": [[3.95, 0, 0], [0, 3.95, 0], [0, 0, 3.52]]}, {"site": "Ga", "mean": 3.09, "tensor": [[2.94, 0, 0], [0, 2.94, 0], [0, 0, 3.38]]}, {"site": "O1", "mean": -2.2, "tensor": [[-2.34, 0, 0], [0, -2.34, 0], [0, 0, -1.93]]}, {"site": "O2", "mean": -2.35, "tensor": [[-2.28, 0, 0], [0, -2.28, 0], [0, 0, -2.48]]}]}, "structure": {"cell": {"a": 3.52, "c": 11.52}, "sites": [["Y", "2a", 0, 0, 0], ["Ga", "2c", "1/3", "2/3", 0.25], ["O", "2b", 0, 0, 0.25], ["O", "4f", "1/3", "2/3", 0.0871]], "relaxed_in": "r²SCAN", "starting_structure": "a calculated one from the Alexandria database"}, "ground_state": {"method": "r²SCAN", "program": "dft", "energy_above_hull_meV_per_atom": 56, "magnetic_order": "none"}, "notes_on_the_results": {"notes": ["The remaining notes are on the crystal's structure and ground state.", "Another structure of this formula, one built by analogy in space group Pnma, lies 25 meV per atom below the crystal."]}, "run_times": {"this_property": ["HSE06 single point (10 atoms, 32 k-points): 6 s on 16 vCPUs (AMD EPYC).", "HSE06 DFPT permittivity and Born charges with their ground state (10 atoms, 32 k-points, further k-points of its own for the field's response): 19 s on 16 vCPUs (AMD EPYC).", "Together these used 6.7 vCPU-minutes."]}}